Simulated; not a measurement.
{"formula": "NiRu4Ir4", "space_group": "I4/mmm", "property": "electric field gradients and quadrupole couplings", "method": {"name": "r²SCAN", "program": "our DFT code", "known_error": "These runs use's own PAW data, which differ from the ground state's."}, "notes": ["The gradients are for atoms at rest. Vzz is the tensor's principal value of largest size. A coupling is the size of eQVzz/h, for the isotope's tabulated quadrupole moment Q (Stone, IAEA, INDC(NDS)-0833, 2021).", "Spin–orbit coupling is left out, which can move the gradients at and beside Ir. In our tests it moved some heavy elements' by next to nothing, and Bi's in Bi₂Se₃ by over half."], "caution": "Some of these results are doubtful; see the notes after them.", "structure": {"cell": {"a": 8.04, "c": 3.774}, "sites": [["Ni", "2a", 0, 0, 0], ["Ru", "8i", 0.3391, 0, 0], ["Ir", "8h", 0.3325, 0.3325, 0]], "relaxed_in": "r²SCAN", "starting_structure": "a calculated one from the Alexandria database"}, "values": {"sites": {"Ni": {"Vzz_1e21_V_per_m2": 0.25, "asymmetry": 0.0, "isotope": "61Ni", "quadrupole_coupling_size_MHz": 0.964, "highest_NQR_line_MHz": 0.482}, "Ru": {"Vzz_1e21_V_per_m2": 2.89, "asymmetry": 0.23, "isotope": "101Ru", "quadrupole_coupling_size_MHz": 32.2, "highest_NQR_line_MHz": 9.56}, "Ir": {"Vzz_1e21_V_per_m2": 4.31, "asymmetry": 0.25, "Vzz_axis": "along c", "isotope": "191Ir", "quadrupole_coupling_size_MHz": 85.1, "highest_NQR_line_MHz": 43.0}}}, "ground_state": {"method": "r²SCAN", "program": "our DFT code", "energy_above_hull_meV_per_atom": 47, "magnetic_order": "none"}, "notes_on_the_results": {"notes": ["By Löwdin's projections in our DFT code, Ir's d orbitals hold 7.84 electrons, and dxy + dx²−y² − (dxz + dyz)/2 − dz² is −0.01, with z along the axis of Vzz. These counts move charge from anions to cations, so they compare only between sites with like neighbours, and to about 0.03 electron. A positive imbalance makes Vzz more positive, but uneven p orbitals, which aren't counted, often outweigh it.", "The gradient at Ir is less sure than the known error says.", "The gradient at Ni is less sure than the known error says. In our repeats of gradients over 0.3 × 10²¹ V/m² that passed our other checks, our DFT code's and VASP's sizes differed by over a quarter at 17 of 48 sites of Ni, against 4% of the sites of most other elements.", "At Ni and Ru, a coarser mesh of k-points may change the gradient by up to a quarter, or by 0.04 × 10²¹ V/m² where it is small."]}, "run_times": {"this_property": ["Our DFT code, r²SCAN single point with electric field gradients (9 atoms, 3,000 k-points): 46 s on 4 vCPUs (Intel Xeon).", "Our DFT code, r²SCAN single point with electric field gradients on a coarser k-mesh as a check (9 atoms, 1,536 k-points): 27 s on 4 vCPUs (Intel Xeon).", "Our DFT code, r²SCAN single point (9 atoms, 648 k-points): 44 s on 4 vCPUs (Intel Xeon).", "Together these used 7.8 vCPU-minutes."]}}